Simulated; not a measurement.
{"formula": "Ni2MnSi", "space_group": "P4/mmm", "property": "plasma frequency and Fermi velocity", "method": {"name": "r²SCAN", "program": "The DFT code and BoltzTraP2 26.3.1", "known_error": "In our tests on 28 metals, its plasma frequencies missed the measured ones by 13% in the median and were mostly too high, most of all in the magnets Fe and FeSn, at 1.7 and 2.6 times the measured."}, "notes": ["BoltzTraP2 interpolated the bands from 537 irreducible k-points. The sums over the Fermi surface are at 300 K, without spin–orbit coupling, averaged over magnetic domains. The plasma frequency is Drude's, unscreened. All electrons are taken to have one mean free path λ, which isn't calculated. Correlations that make electrons heavier are left out.", "These are the figures of the magnetic order that is given, and can change much with that order.", "The remaining notes are on the crystal's structure and ground state.", "r²SCAN can give a metal moments that are too large, or that the real one lacks, and can choose the wrong order."], "caution": "The crystal's structure or ground state is in some doubt; see the notes after the results.", "structure": {"cell": {"a": 3.695, "c": 3.339}, "sites": [["Ni", "2e", 0, 0.5, 0.5], ["Mn", "1a", 0, 0, 0], ["Si", "1c", 0.5, 0.5, 0]], "relaxed_in": "r²SCAN", "starting_structure": "a calculated one from the Alexandria database"}, "values": {"plasma_frequency_eV": 3.35, "rms_fermi_velocity_1e5_m_per_s": 3.38, "resistivity_times_mean_free_path_1e-16_ohm_m2": 16.7, "lowest_plasma_frequency_eV": 2.22, "highest_plasma_frequency_eV": 4.88, "resistivity_times_mean_free_path_along_best_axis_1e-16_ohm_m2": 8.53, "resistivity_times_mean_free_path_along_worst_axis_1e-16_ohm_m2": 32.2}, "ground_state": {"method": "r²SCAN", "program": "dft", "energy_above_hull_meV_per_atom": 112, "magnetic_order": "antiferromagnetic", "kind_of_order_is_decided_in_this_method": false}, "notes_on_the_results": {"notes": ["The plasma frequency is 2.22 eV in the ab plane and 4.88 along c, with a root mean square of 3.35. On their own k-mesh, these sums have 0.43 states per eV and atom at the Fermi level.", "The resistivity times λ is 32.2 × 10⁻¹⁶ Ω m² in the ab plane and 8.53 along c, with a harmonic mean of 16.7.", "The remaining notes are on the crystal's structure and ground state.", "Another structure of this formula, one from the Materials Project in space group Fm-3m, lies 38 meV per atom below the crystal.", "The magnetic order is undecided, since the lowest states are too close to rank with confidence."]}, "run_times": {"this_property": ["r²SCAN single point with band energies, 6 runs (16 atoms, 1,280 k-points, spin-polarised): from 67 s (bands at 268 k-points) to 2.9 min (bands at 320 k-points) on 16 vCPUs (Intel Xeon), summing to 12 min.", "BoltzTraP2, band interpolation and Boltzmann transport, 3 runs (16 atoms, 18 bands): from 3 s (96 irreducible k-points) to 6 s (537 irreducible k-points) on 4 vCPUs (AMD EPYC), summing to 13 s.", "Together these used 3.1 vCPU-hours."]}}